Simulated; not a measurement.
{"formula": "La2TeS2", "space_group": "P-3m1", "property": "Seebeck coefficient against doping and temperature", "of": {"carriers": "electrons"}, "method": {"name": "Boltzmann equation at a constant relaxation time, on r²SCAN's bands with spin–orbit coupling and without rVV10", "program": "The DFT code and BoltzTraP2 26.3.1", "known_error": "In our only tests with gaps over 1 eV in r²SCAN, on three oxides and TiCoSb, whose gaps reach 2.2 eV, it fell short of all 14 measured coefficients, typically by a third."}, "notes": ["BoltzTraP2 interpolated the bands from 106 k-points that symmetry leaves distinct, and misses further points near the edges by about 2 meV.", "Each mass is that of one parabolic band with as many electrons and the same conductivity or Seebeck coefficient.", "The values without an axis are for grains of all orientations side by side.", "While one sign of carrier conducts, the coefficient depends on how the relaxation time changes with energy, and not on its length. The second set of values has scattering in proportion to the density of states, which in doped crystals missed measurements by more, nearly always falling short, and sometimes had the wrong sign.", "The highest power factor is sought among the dopings of 10¹⁷ to 10²¹ per cm³ that give the coefficient the carriers' own sign, and leave the Fermi level within 0.5 eV of the gap.", "Doping only moves the Fermi level in the static crystal's bands, which is crude at 10²¹ per cm³. Phonon drag and polarons are left out, and whether the crystal can be so doped or so heated isn't calculated.", "The remaining notes are on the crystal's structure and ground state.", "The gap in r²SCAN+rVV10 is typically 20 to 30% too narrow, by our tests."], "structure": {"cell": {"a": 4.72, "c": 7.802}, "sites": [["La", "2d", "1/3", "2/3", 0.2658], ["Te", "1a", 0, 0, 0], ["S", "2d", "1/3", "2/3", 0.6365]], "relaxed_in": "r²SCAN+rVV10", "starting_structure": "a guess, made by putting other elements into another crystal's structure, and relaxing or resizing it with learned potentials"}, "values": {"net_doping_per_cm3": [1e+18, 1e+19, 1e+20, 1e+21], "seebeck_coefficient_microvolt_per_K": {"300 K": [-500, -304, -129, -42], "600 K": [-597, -400, -212, -80], "900 K": [-664, -466, -273, -115]}, "seebeck_coefficient_with_scattering_by_density_of_states_microvolt_per_K": {"300 K": [-444, -250, -85, 26], "600 K": [-532, -334, -146, 8], "900 K": [-588, -390, -196, -24]}, "seebeck_coefficient_by_axis_microvolt_per_K": {"a": {"300 K": [-499, -303, -128, -31], "600 K": [-591, -394, -204, -62], "900 K": [-651, -453, -259, -94]}, "c": {"300 K": [-502, -306, -133, -64], "600 K": [-612, -415, -230, -114], "900 K": [-693, -495, -304, -150]}}, "conductivity_over_relaxation_time_1e18_per_ohm_m_s": {"300 K": [0.04, 0.4, 3.8, 24], "600 K": [0.035, 0.34, 3.3, 21], "900 K": [0.026, 0.26, 2.5, 17]}, "conductivity_over_relaxation_time_by_axis_1e18_per_ohm_m_s": {"a": {"300 K": [0.045, 0.45, 4.2, 24], "600 K": [0.038, 0.37, 3.5, 21], "900 K": [0.028, 0.27, 2.6, 16]}, "c": {"300 K": [0.031, 0.31, 3.0, 24], "600 K": [0.028, 0.28, 2.7, 22], "900 K": [0.024, 0.24, 2.3, 19]}}, "fermi_level_above_the_conduction_band_bottom_eV": {"300 K": [-0.09, -0.02, 0.06, 0.26], "600 K": [-0.23, -0.11, 0.02, 0.23], "900 K": [-0.41, -0.23, -0.05, 0.18]}, "conductivity_mass_in_electron_masses": {"300 K": [0.7, 0.7, 0.74, 1.2], "600 K": [0.82, 0.82, 0.87, 1.3], "900 K": [1.1, 1.1, 1.1, 1.6]}, "seebeck_mass_in_electron_masses": {"300 K": [1.0, 1.1, 1.1, 1.4], "600 K": [1.1, 1.1, 1.1, 1.4], "900 K": [1.2, 1.2, 1.3, 1.4]}, "highest_power_factor_over_relaxation_time_1e10_W_per_m_K2_s": {"300 K": 6.4, "600 K": 16, "900 K": 25}, "doping_at_that_power_factor_per_cm3": {"300 K": 9e+19, "600 K": 3e+20, "900 K": 5e+20}, "seebeck_coefficient_at_that_power_factor_microvolt_per_K": {"300 K": -139, "600 K": -145, "900 K": -160}, "gap_of_these_bands_eV": 2.08}, "ground_state": {"method": "r²SCAN+rVV10", "program": "dft", "energy_above_hull_meV_per_atom": 0, "magnetic_order": "none"}, "notes_on_the_results": {"notes": ["The bands have a gap of 2.08 eV, against a gap of 2.16 eV without spin–orbit coupling. r²SCAN puts empty f bands too low and filled ones too high, so these results would be unreliable if the narrow f bands of La lay near a band edge, which this calculation doesn't tell.", "Within 0.3 eV of their bottom, the conduction bands have minima at K (2 valleys) and at M (3 valleys, 0.25 eV higher). Valleys with a barrier of under 15 meV between them count as one."]}, "run_times": {"this_property": ["r²SCAN single point, 2 runs (5 atoms): 5 s (75 k-points) and 9 s (288 k-points) on 4 vCPUs (AMD EPYC).", "r²SCAN single point with band energies, 2 runs (5 atoms, 75 k-points): 6 s (bands at 7 k-points) and 8 s (bands at 69 k-points) on 4 vCPUs (AMD EPYC).", "r²SCAN+SOC single point with band energies, 2 runs (5 atoms, 75 k-points): 8 s (bands at 7 k-points) and 15 s (bands at 38 k-points) on 4 vCPUs (AMD EPYC).", "r²SCAN+SOC single point with band energies (5 atoms, 75 k-points, bands at 101 k-points): 12 s on 16 vCPUs (AMD EPYC).", "BoltzTraP2, band interpolation and Boltzmann transport (5 atoms, 11 bands, 106 irreducible k-points): 6 s on 4 vCPUs (Intel Xeon).", "BoltzTraP2, band interpolation and search for valleys (5 atoms, 11 bands, 106 irreducible k-points): 2 s on 4 vCPUs (Intel Xeon).", "Together these used 7.1 vCPU-minutes."]}}